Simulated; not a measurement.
{"formula": "DyAl3Cl12", "space_group": "P3_112", "property": "infrared spectrum", "method": {"name": "r²SCAN+rVV10, from the harmonic vibrations at Γ and the Born charges, with the response to a field in r²SCAN", "program": "our DFT code", "known_error": "In our tests of r²SCAN on 200 measured infrared and Raman lines of 41 crystals, half of the frequencies were within 1.6% and nine in ten within 7%, soft ones worst, but no intensity was compared with a measurement; none of those tests used our PAW files with 4f in the core."}, "notes": ["By symmetry, the optical modes are 23A1, seen in Raman spectra alone; 24A2, seen in infrared spectra alone; and 47E, seen in both Raman and infrared spectra.", "Only a few kinds of bond are examined in naming a mode's motion, so it may also stretch others.", "The lines are at their harmonic, transverse frequencies. Stability away from Γ wasn't calculated. Intensities are areas, averaged over directions and for a mole of the formula as it's written. A relative one has the largest as 100, and is null where symmetry forbids the line. Brackets give the direction of the field that is absorbed. Only the main shares of the kinetic energy are given.", "The remaining notes are on the crystal's structure and ground state.", "Dy is calculated as trivalent, with its 4f electrons held in the core, so their moment and levels are left out. Its PAW file is pslibrary's, regenerated with an added f projector that was set by agreement with VASP.", "The gap in r²SCAN+rVV10 is usually too narrow, but the 4f levels that are left out, above all Pr's and Tb's, can really lie inside a wide gap, and make the real one narrower still."], "caution": "Some of these results are doubtful; see the notes after them.", "structure": {"cell": {"a": 10.331, "c": 15.305}, "sites": [["Dy", "3a", 0.1689, 0.8311, "1/3"], ["Al", "3b", 0.9286, 0.0714, "5/6"], ["Al", "6c", 0.0305, 0.4434, 0.2653], ["Cl", "6c", 0.0092, 0.1754, 0.5147], ["Cl", "6c", 0.0208, 0.4775, 0.6087], ["Cl", "6c", 0.1589, 0.3401, 0.2846], ["Cl", "6c", 0.1616, 0.5028, 0.8041], ["Cl", "6c", 0.2796, 0.1297, 0.3849], ["Cl", "6c", 0.5007, 0.1808, 0.8753]], "relaxed_in": "r²SCAN+rVV10", "starting_structure": "a measured one from the Crystallography Open Database"}, "values": {"infrared_active_lines": 71, "strongest_line_cm-1": 578, "its_intensity_km_per_mol": 476, "total_intensity_km_per_mol": 2935, "highest_polar_longitudinal_frequency_cm-1": 590, "lines": [{"frequency_cm-1": 14, "symmetry": "A2 (∥ c)", "relative_intensity": 0, "raman_active": false, "kinetic_energy": "Cl 76%", "motion": "shifts AlCl₄ groups"}, {"frequency_cm-1": 25, "symmetry": "E (⊥ c)", "relative_intensity": 0, "raman_active": true, "kinetic_energy": "Cl 89%", "motion": "turns AlCl₄ groups"}, {"frequency_cm-1": 29, "symmetry": "E (⊥ c)", "relative_intensity": 0, "raman_active": true, "kinetic_energy": "Cl 75%", "motion": "shifts AlCl₄ groups"}, {"frequency_cm-1": 30, "symmetry": "A2 (∥ c)", "relative_intensity": 0, "raman_active": false, "kinetic_energy": "Cl 91%", "motion": "turns AlCl₄ groups"}, {"frequency_cm-1": 35, "symmetry": "E (⊥ c)", "relative_intensity": 0, "raman_active": true, "kinetic_energy": "Cl 94%", "motion": "turns AlCl₄ groups"}, {"frequency_cm-1": 36, "symmetry": "A1", "relative_intensity": null, "raman_active": true, "kinetic_energy": "Cl 82%"}, {"frequency_cm-1": 37, "symmetry": "E (⊥ c)", "relative_intensity": 0, "raman_active": true, "kinetic_energy": "Cl 83%", "motion": "turns AlCl₄ groups"}, {"frequency_cm-1": 38, "symmetry": "E (⊥ c)", "relative_intensity": 0, "raman_active": true, "kinetic_energy": "Cl 86%", "motion": "shifts AlCl₄ groups"}, {"frequency_cm-1": 40, "symmetry": "A1", "relative_intensity": null, "raman_active": true, "kinetic_energy": "Cl 83%", "motion": "shifts AlCl₄ groups"}, {"frequency_cm-1": 43, "symmetry": "A2 (∥ c)", "relative_intensity": 0, "raman_active": false, "kinetic_energy": "Cl 77%"}, {"frequency_cm-1": 48, "symmetry": "E (⊥ c)", "relative_intensity": 0, "raman_active": true, "kinetic_energy": "Cl 82%", "motion": "shifts AlCl₄ groups"}, {"frequency_cm-1": 49, "symmetry": "A1", "relative_intensity": null, "raman_active": true, "kinetic_energy": "Cl 90%", "motion": "turns AlCl₄ groups"}, {"frequency_cm-1": 53, "symmetry": "E (⊥ c)", "relative_intensity": 0, "raman_active": true, "kinetic_energy": "Cl 89%", "motion": "turns AlCl₄ groups"}, {"frequency_cm-1": 54, "symmetry": "A2 (∥ c)", "relative_intensity": 0, "raman_active": false, "kinetic_energy": "Cl 97%", "motion": "turns AlCl₄ groups"}, {"frequency_cm-1": 56, "symmetry": "E (⊥ c)", "relative_intensity": 0, "raman_active": true, "kinetic_energy": "Cl 83%"}, {"frequency_cm-1": 63, "symmetry": "E (⊥ c)", "relative_intensity": 0, "raman_active": true, "kinetic_energy": "Cl 74%, Dy 23%"}, {"frequency_cm-1": 63, "symmetry": "A2 (∥ c)", "relative_intensity": 0, "raman_active": false, "kinetic_energy": "Cl 73%, Dy 16%", "motion": "shifts AlCl₄ groups"}, {"frequency_cm-1": 64, "symmetry": "A1", "relative_intensity": null, "raman_active": true, "kinetic_energy": "Cl 77%"}, {"frequency_cm-1": 74, "symmetry": "A1", "relative_intensity": null, "raman_active": true, "kinetic_energy": "Cl 77%"}, {"frequency_cm-1": 74, "symmetry": "A2 (∥ c)", "relative_intensity": 3, "raman_active": false, "kinetic_energy": "Cl 59%, Dy 30%"}, {"frequency_cm-1": 76, "symmetry": "E (⊥ c)", "relative_intensity": 0, "raman_active": true, "kinetic_energy": "Cl 86%"}, {"frequency_cm-1": 84, "symmetry": "E (⊥ c)", "relative_intensity": 0, "raman_active": true, "kinetic_energy": "Cl 78%, Al 16%", "motion": "shifts AlCl₄ groups"}, {"frequency_cm-1": 84, "symmetry": "A2 (∥ c)", "relative_intensity": 0, "raman_active": false, "kinetic_energy": "Cl 90%"}, {"frequency_cm-1": 89, "symmetry": "E (⊥ c)", "relative_intensity": 0, "raman_active": true, "kinetic_energy": "Cl 90%"}, {"frequency_cm-1": 92, "symmetry": "A1", "relative_intensity": null, "raman_active": true, "kinetic_energy": "Cl 91%"}, {"frequency_cm-1": 93, "symmetry": "E (⊥ c)", "relative_intensity": 3, "raman_active": true, "kinetic_energy": "Cl 51%, Dy 38%"}, {"frequency_cm-1": 101, "symmetry": "E (⊥ c)", "relative_intensity": 9, "raman_active": true, "kinetic_energy": "Cl 75%, Dy 15%"}, {"frequency_cm-1": 102, "symmetry": "A1", "relative_intensity": null, "raman_active": true, "kinetic_energy": "Cl 90%"}, {"frequency_cm-1": 102, "symmetry": "A2 (∥ c)", "relative_intensity": 0, "raman_active": false, "kinetic_energy": "Cl 92%", "motion": "turns AlCl₄ groups"}, {"frequency_cm-1": 102, "symmetry": "E (⊥ c)", "relative_intensity": 0, "raman_active": true, "kinetic_energy": "Cl 67%, Dy 27%"}, {"frequency_cm-1": 106, "symmetry": "E (⊥ c)", "relative_intensity": 0, "raman_active": true, "kinetic_energy": "Cl 90%", "motion": "bends AlCl₄ groups"}, {"frequency_cm-1": 106, "symmetry": "A1", "relative_intensity": null, "raman_active": true, "kinetic_energy": "Cl 55%, Dy 42%"}, {"frequency_cm-1": 119, "symmetry": "A1", "relative_intensity": null, "raman_active": true, "kinetic_energy": "Cl 99%", "motion": "bends AlCl₄ groups"}, {"frequency_cm-1": 120, "symmetry": "E (⊥ c)", "relative_intensity": 0, "raman_active": true, "kinetic_energy": "Cl 84%", "motion": "turns AlCl₄ groups"}, {"frequency_cm-1": 122, "symmetry": "A2 (∥ c)", "relative_intensity": 1, "raman_active": false, "kinetic_energy": "Cl 92%", "motion": "bends AlCl₄ groups"}, {"frequency_cm-1": 123, "symmetry": "A2 (∥ c)", "relative_intensity": 2, "raman_active": false, "kinetic_energy": "Cl 87%"}, {"frequency_cm-1": 127, "symmetry": "E (⊥ c)", "relative_intensity": 0, "raman_active": true, "kinetic_energy": "Cl 92%", "motion": "bends AlCl₄ groups"}, {"frequency_cm-1": 127, "symmetry": "E (⊥ c)", "relative_intensity": 0, "raman_active": true, "kinetic_energy": "Cl 91%", "motion": "bends AlCl₄ groups"}, {"frequency_cm-1": 129, "symmetry": "E (⊥ c)", "relative_intensity": 2, "raman_active": true, "kinetic_energy": "Cl 88%"}, {"frequency_cm-1": 131, "symmetry": "A2 (∥ c)", "relative_intensity": 6, "raman_active": false, "kinetic_energy": "Cl 70%, Dy 17%"}, {"frequency_cm-1": 135, "symmetry": "A2 (∥ c)", "relative_intensity": 1, "raman_active": false, "kinetic_energy": "Cl 57%, Dy 24%, Al 18%"}, {"frequency_cm-1": 136, "symmetry": "E (⊥ c)", "relative_intensity": 0, "raman_active": true, "kinetic_energy": "Cl 88%", "motion": "bends AlCl₄ groups"}, {"frequency_cm-1": 137, "symmetry": "A1", "relative_intensity": null, "raman_active": true, "kinetic_energy": "Cl 84%"}, {"frequency_cm-1": 142, "symmetry": "E (⊥ c)", "relative_intensity": 2, "raman_active": true, "kinetic_energy": "Cl 64%, Al 22%"}, {"frequency_cm-1": 144, "symmetry": "A1", "relative_intensity": null, "raman_active": true, "kinetic_energy": "Cl 93%", "motion": "turns AlCl₄ groups"}, {"frequency_cm-1": 149, "symmetry": "E (⊥ c)", "relative_intensity": 9, "raman_active": true, "kinetic_energy": "Cl 77%", "motion": "shifts AlCl₄ groups"}, {"frequency_cm-1": 162, "symmetry": "A2 (∥ c)", "relative_intensity": 0, "raman_active": false, "kinetic_energy": "Cl 84%", "motion": "bends AlCl₄ groups"}, {"frequency_cm-1": 165, "symmetry": "E (⊥ c)", "relative_intensity": 6, "raman_active": true, "kinetic_energy": "Cl 86%", "motion": "bends AlCl₄ groups"}, {"frequency_cm-1": 170, "symmetry": "E (⊥ c)", "relative_intensity": 0, "raman_active": true, "kinetic_energy": "Cl 84%", "motion": "bends AlCl₄ groups"}, {"frequency_cm-1": 171, "symmetry": "A2 (∥ c)", "relative_intensity": 2, "raman_active": false, "kinetic_energy": "Cl 67%, Dy 16%, Al 16%", "motion": "bends AlCl₄ groups"}, {"frequency_cm-1": 171, "symmetry": "E (⊥ c)", "relative_intensity": 2, "raman_active": true, "kinetic_energy": "Cl 76%, Al 16%", "motion": "bends AlCl₄ groups"}, {"frequency_cm-1": 173, "symmetry": "A1", "relative_intensity": null, "raman_active": true, "kinetic_energy": "Cl 89%", "motion": "bends AlCl₄ groups"}, {"frequency_cm-1": 175, "symmetry": "E (⊥ c)", "relative_intensity": 0, "raman_active": true, "kinetic_energy": "Cl 76%, Al 19%", "motion": "bends AlCl₄ groups"}, {"frequency_cm-1": 177, "symmetry": "A1", "relative_intensity": null, "raman_active": true, "kinetic_energy": "Cl 78%", "motion": "bends AlCl₄ groups"}, {"frequency_cm-1": 183, "symmetry": "E (⊥ c)", "relative_intensity": 0, "raman_active": true, "kinetic_energy": "Cl 87%", "motion": "bends AlCl₄ groups"}, {"frequency_cm-1": 187, "symmetry": "A1", "relative_intensity": null, "raman_active": true, "kinetic_energy": "Cl 85%", "motion": "bends AlCl₄ groups"}, {"frequency_cm-1": 193, "symmetry": "A2 (∥ c)", "relative_intensity": 0, "raman_active": false, "kinetic_energy": "Cl 88%", "motion": "bends AlCl₄ groups"}, {"frequency_cm-1": 194, "symmetry": "E (⊥ c)", "relative_intensity": 7, "raman_active": true, "kinetic_energy": "Cl 90%", "motion": "bends AlCl₄ groups"}, {"frequency_cm-1": 201, "symmetry": "E (⊥ c)", "relative_intensity": 3, "raman_active": true, "kinetic_energy": "Cl 94%", "motion": "bends AlCl₄ groups"}, {"frequency_cm-1": 203, "symmetry": "E (⊥ c)", "relative_intensity": 0, "raman_active": true, "kinetic_energy": "Cl 91%", "motion": "bends AlCl₄ groups"}, {"frequency_cm-1": 204, "symmetry": "A1", "relative_intensity": null, "raman_active": true, "kinetic_energy": "Cl 96%", "motion": "bends AlCl₄ groups"}, {"frequency_cm-1": 209, "symmetry": "A1", "relative_intensity": null, "raman_active": true, "kinetic_energy": "Cl 92%", "motion": "bends AlCl₄ groups"}, {"frequency_cm-1": 218, "symmetry": "A2 (∥ c)", "relative_intensity": 7, "raman_active": false, "kinetic_energy": "Cl 85%", "motion": "bends AlCl₄ groups"}, {"frequency_cm-1": 219, "symmetry": "A2 (∥ c)", "relative_intensity": 17, "raman_active": false, "kinetic_energy": "Cl 85%", "motion": "bends AlCl₄ groups"}, {"frequency_cm-1": 222, "symmetry": "E (⊥ c)", "relative_intensity": 19, "raman_active": true, "kinetic_energy": "Cl 84%", "motion": "bends AlCl₄ groups"}, {"frequency_cm-1": 228, "symmetry": "A2 (∥ c)", "relative_intensity": 0, "raman_active": false, "kinetic_energy": "Cl 87%", "motion": "bends AlCl₄ groups"}, {"frequency_cm-1": 228, "symmetry": "E (⊥ c)", "relative_intensity": 0, "raman_active": true, "kinetic_energy": "Cl 86%", "motion": "bends AlCl₄ groups"}, {"frequency_cm-1": 233, "symmetry": "E (⊥ c)", "relative_intensity": 31, "raman_active": true, "kinetic_energy": "Cl 87%", "motion": "bends AlCl₄ groups"}, {"frequency_cm-1": 249, "symmetry": "E (⊥ c)", "relative_intensity": 3, "raman_active": true, "kinetic_energy": "Cl 96%", "motion": "bends AlCl₄ groups"}, {"frequency_cm-1": 249, "symmetry": "A1", "relative_intensity": null, "raman_active": true, "kinetic_energy": "Cl 96%", "motion": "bends AlCl₄ groups"}, {"frequency_cm-1": 342, "symmetry": "A2 (∥ c)", "relative_intensity": 0, "raman_active": false, "kinetic_energy": "Cl 96%", "motion": "stretches Al–Cl symmetrically"}, {"frequency_cm-1": 344, "symmetry": "E (⊥ c)", "relative_intensity": 6, "raman_active": true, "kinetic_energy": "Cl 97%", "motion": "stretches Al–Cl symmetrically"}, {"frequency_cm-1": 347, "symmetry": "E (⊥ c)", "relative_intensity": 2, "raman_active": true, "kinetic_energy": "Cl 97%", "motion": "stretches Al–Cl symmetrically"}, {"frequency_cm-1": 349, "symmetry": "A1", "relative_intensity": null, "raman_active": true, "kinetic_energy": "Cl 98%", "motion": "stretches Al–Cl symmetrically"}, {"frequency_cm-1": 357, "symmetry": "E (⊥ c)", "relative_intensity": 0, "raman_active": true, "kinetic_energy": "Cl 100%", "motion": "stretches Al–Cl symmetrically"}, {"frequency_cm-1": 360, "symmetry": "A1", "relative_intensity": null, "raman_active": true, "kinetic_energy": "Cl 100%", "motion": "stretches Al–Cl symmetrically"}, {"frequency_cm-1": 398, "symmetry": "E (⊥ c)", "relative_intensity": 1, "raman_active": true, "kinetic_energy": "Al 60%, Cl 40%", "motion": "stretches Al–Cl antisymmetrically"}, {"frequency_cm-1": 403, "symmetry": "A1", "relative_intensity": null, "raman_active": true, "kinetic_energy": "Al 59%, Cl 41%", "motion": "stretches Al–Cl antisymmetrically"}, {"frequency_cm-1": 406, "symmetry": "A2 (∥ c)", "relative_intensity": 51, "raman_active": false, "kinetic_energy": "Al 59%, Cl 41%", "motion": "stretches Al–Cl antisymmetrically"}, {"frequency_cm-1": 420, "symmetry": "E (⊥ c)", "relative_intensity": 9, "raman_active": true, "kinetic_energy": "Al 59%, Cl 40%", "motion": "stretches Al–Cl antisymmetrically"}, {"frequency_cm-1": 474, "symmetry": "E (⊥ c)", "relative_intensity": 26, "raman_active": true, "kinetic_energy": "Al 60%, Cl 40%", "motion": "stretches Al–Cl antisymmetrically"}, {"frequency_cm-1": 482, "symmetry": "A2 (∥ c)", "relative_intensity": 13, "raman_active": false, "kinetic_energy": "Al 60%, Cl 40%", "motion": "stretches Al–Cl antisymmetrically"}, {"frequency_cm-1": 488, "symmetry": "A1", "relative_intensity": null, "raman_active": true, "kinetic_energy": "Al 62%, Cl 38%", "motion": "stretches Al–Cl antisymmetrically"}, {"frequency_cm-1": 491, "symmetry": "A2 (∥ c)", "relative_intensity": 17, "raman_active": false, "kinetic_energy": "Al 60%, Cl 39%", "motion": "stretches Al–Cl antisymmetrically"}, {"frequency_cm-1": 492, "symmetry": "E (⊥ c)", "relative_intensity": 95, "raman_active": true, "kinetic_energy": "Al 62%, Cl 38%", "motion": "stretches Al–Cl antisymmetrically"}, {"frequency_cm-1": 500, "symmetry": "E (⊥ c)", "relative_intensity": 59, "raman_active": true, "kinetic_energy": "Al 62%, Cl 38%", "motion": "stretches Al–Cl antisymmetrically"}, {"frequency_cm-1": 509, "symmetry": "A1", "relative_intensity": null, "raman_active": true, "kinetic_energy": "Al 64%, Cl 36%", "motion": "stretches Al–Cl antisymmetrically"}, {"frequency_cm-1": 513, "symmetry": "E (⊥ c)", "relative_intensity": 21, "raman_active": true, "kinetic_energy": "Al 63%, Cl 36%", "motion": "stretches Al–Cl antisymmetrically"}, {"frequency_cm-1": 528, "symmetry": "A2 (∥ c)", "relative_intensity": 44, "raman_active": false, "kinetic_energy": "Al 69%, Cl 31%", "motion": "stretches Al–Cl antisymmetrically"}, {"frequency_cm-1": 545, "symmetry": "E (⊥ c)", "relative_intensity": 17, "raman_active": true, "kinetic_energy": "Al 69%, Cl 31%", "motion": "stretches Al–Cl antisymmetrically"}, {"frequency_cm-1": 575, "symmetry": "A2 (∥ c)", "relative_intensity": 12, "raman_active": false, "kinetic_energy": "Al 67%, Cl 33%", "motion": "stretches Al–Cl antisymmetrically"}, {"frequency_cm-1": 578, "symmetry": "E (⊥ c)", "relative_intensity": 100, "raman_active": true, "kinetic_energy": "Al 67%, Cl 33%", "motion": "stretches Al–Cl antisymmetrically"}, {"frequency_cm-1": 582, "symmetry": "E (⊥ c)", "relative_intensity": 0, "raman_active": true, "kinetic_energy": "Al 67%, Cl 33%", "motion": "stretches Al–Cl antisymmetrically"}, {"frequency_cm-1": 585, "symmetry": "A1", "relative_intensity": null, "raman_active": true, "kinetic_energy": "Al 68%, Cl 32%", "motion": "stretches Al–Cl antisymmetrically"}]}, "ground_state": {"method": "r²SCAN+rVV10", "program": "our DFT code", "energy_above_hull_meV_per_atom": 39, "magnetic_order_without_4f_moments": "none"}, "notes_on_the_results": {"notes": ["The second strongest line, at 492 cm⁻¹, is 95% as strong as the strongest, so a small error could make them change places.", "The Born charges, as means over directions and each element's atoms, are 3.25 for Dy, 2.32 for Al and −0.85 for Cl. A line's dipole needn't follow from the mean Born charges, since their principal values run from 1.79 to 3.28 for Al and from −1.46 to −0.34 for Cl.", "The lowest vibration at Γ, at 14 cm⁻¹, is too near zero to tell whether the crystal would distort.", "The remaining notes are on the crystal's structure and ground state.", "Its volume ends 5% smaller than in the measured structure from which it began. The calculation leaves out thermal and zero-point expansion."]}, "run_times": {"this_property": ["Our DFT code, r²SCAN+rVV10 finite-difference Γ-point phonons with their ground state (48 atoms, 12 k-points): 61 min on 16 vCPUs (AMD EPYC).", "Our DFT code, r²SCAN DFPT permittivity and Born charges with their ground state (48 atoms, 12 k-points): 9.8 min on 16 vCPUs (Intel Xeon).", "Together these used 19 vCPU-hours."]}}